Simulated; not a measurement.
{"formula": "AgBi2RuO6", "space_group": "R3", "property": "magnetic ground state among collinear orders", "method": {"name": "r²SCAN", "program": "dft", "known_error": "On insulators without a U in our tests, it told rightly whether a magnet has a net moment or is an antiferromagnet in 124 of 135, missed measured ordered moments by 0.4 μB on average, and gave an order to 9 of 22 that really have none. Its competing phases and elements may have used one too. Put on one zero, their energies agreed within 0.13 meV per atom in nine of ten, but about one magnetic run in fifty ended in another state."}, "notes": ["The moments are spins alone, and a site's is that within a sphere whose radius is about 0.4 of its atom's shortest bond. That holds only a third to three quarters of a 4d or 5d ion's spin.", "A label such as O1 counts that element's sites, in the structure's order.", "The values with spin–orbit coupling rest on a further run, with no atom moved and the spins started along c. All the others leave it out.", "With spin–orbit coupling a gap in r²SCAN is usually too narrow, so it needn't be nearer the real one than the gap without.", "The magnetic orders were compared without spin–orbit coupling, which is strong on Ru, and can change which is lowest."], "caution": "Some of these results are doubtful; see the notes after them.", "values": {"magnetic_order": "antiferromagnetic", "kind_of_order_is_decided_in_this_method": true, "net_moment_μB_per_formula_unit": 0.0, "site_moments_μB": {"Ru": [1.4, -1.4], "O1": [0.14, -0.14], "O2": [0.04, -0.04]}, "with_spin_orbit": {"sizes_of_spin_moments_μB": {"Ru": 1.38, "O": {"from": 0.02, "to": 0.15}}}, "without_it_on_the_same_k_points": {"sizes_of_spin_moments_μB": {"Ru": 1.4, "O": {"from": 0.03, "to": 0.15}}}, "list_of_orders": [{"order": "the ground state's order (spins opposed in 2/3 of the Ru–Ru pairs at 5.80 Å)", "energy_meV_per_magnetic_atom": -59}, {"order": "spins opposed in 1/3 of the Ru–Ru pairs at 5.80 Å", "energy_meV_per_magnetic_atom": -54}, {"order": "spins opposed in all of the Ru–Ru pairs at 5.80 Å", "energy_meV_per_magnetic_atom": -25}, {"order": "parallel spins", "energy_meV_per_magnetic_atom": 0}]}, "structure": {"cell": {"a": 5.834, "c": 14.26}, "sites": [["Ag", "3a", 0, 0, 0], ["Bi", "3a", 0, 0, 0.2371], ["Bi", "3a", 0, 0, 0.7505], ["Ru", "3a", 0, 0, 0.5366], ["O", "9b", 0.0736, 0.3526, 0.1357], ["O", "9b", 0.0718, 0.6602, 0.2946]], "relaxed_in": "r²SCAN", "starting_structure": "a calculated one from the Alexandria database"}, "ground_state": {"method": "r²SCAN", "program": "dft", "energy_above_hull_meV_per_atom": 47}, "notes_on_the_results": {"notes": ["By their coarse meshes of k-points, the list's energies can be several meV off.", "Spins are opposed in 2/3 of the Ru–Ru pairs at 5.83 Å and in none at 8.24 Å. The spins form alternating (012) layers, 4.1 Å apart.", "This is the lowest state found from five collinear starts. The list's distances and energies, per Ru, are from rougher runs with fewer k-points, on the structure relaxed from parallel spins. With the two compared states relaxed and with the full k-points, this state lies 64 meV per Ru below parallel spins. The list leaves out the state without moments, which lies at +541.", "By our own fit to the orders' energies, the couplings compete. So a non-collinear order, which this search leaves out, is likely to be lower on the undistorted crystal, although this order's distortion can make up for that.", "In its magnetic order, a distortion strains the crystal by up to 1.7% and shifts atoms by up to 0.06 Å, which is averaged out in the structure that is given.", "Without a U, the gap in r²SCAN of a compound with moments on an open d shell can be several times too narrow."]}}